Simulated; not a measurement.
{"formula": "LiCu3TiS4", "space_group": "P-43m", "property": "relaxed structure and ground state", "method": {"name": "RPBE", "program": "dft", "in_general": "The crystal is relaxed with density functional theory in a plane-wave PAW code, using RPBE, a GGA functional, with spin. DFT starts from a learned potential's guess (PET-MAD or PET-OMat) where that lies near the starting structure, and from the starting structure too where the guess goes far. A few collinear magnetic orders are tried wherever a moment survives, and the relaxation keeps the starting symmetry unless such an order lowers it. All this is at 0 K, for perfectly ordered crystals, without zero-point energy, spin–orbit coupling, a Hubbard U or long-range dispersion forces."}, "structure": {"cell": {"a": 5.595}, "sites": [["Li", "1a", 0, 0, 0], ["Cu", "3c", 0, 0.5, 0.5], ["Ti", "1b", 0.5, 0.5, 0.5], ["S", "4e", 0.2626, 0.2626, 0.2626]], "relaxed_in": "RPBE", "starting_structure": "a calculated one, made by putting other elements into a structure from the Materials Project or the Crystallography Open Database and relaxing it with the learned potential PET-OMat", "before_relaxation": {"space_group": "P-43m", "cell": {"a": 5.496}, "sites": [["Li", "1a", 0, 0, 0], ["Cu", "3c", 0, 0.5, 0.5], ["Ti", "1b", 0.5, 0.5, 0.5], ["S", "4e", 0.2599, 0.2599, 0.2599]]}}, "values": {"volume_Å3_per_atom": 19.46, "density_g_per_cm3": 3.54, "formation_energy_eV_per_atom": -0.81, "band_gap_eV": 1.54, "least_direct_gap_eV": 1.89, "magnetic_order": "none"}, "notes_on_the_results": {"notes": ["Relaxed LiCu₃TiS₄: space group P-43m, 9 atoms in the primitive cell, 19.46 Å³ per atom, 3.54 g/cm³", "Neighbours: Li has 4 S at 2.54 Å [LiS₄ tetrahedron]. Cu has 4 S at 2.38 Å and 2 Ti at 2.80 Å [CuS₄ tetrahedron, angles 104 to 112°]. Ti has 4 S at 2.30 Å and 6 Cu at 2.80 Å [TiS₄ tetrahedron]. S has 1 Ti at 2.30 Å, 3 Cu at 2.38 Å and 1 Li at 2.54 Å. The shortest Li–Cu distance is 3.96 Å and Cu–Cu 3.96 Å.", "Formation energy: −0.810 eV per atom, from bcc Li (space group Im-3m), fcc Cu (space group Fm-3m), hcp Ti (space group P6_3/mmc) and orthorhombic S₈ (space group Fddd).", "Magnetism: no moments survive from a start with parallel spins.", "Band gap (RPBE): 1.54 eV, indirect, from R to X. The least direct gap is 1.89 eV, at a point near k = (0.5, 0.5, 0.3). Here k is in the reciprocal axes of the conventional cell."]}, "run_times": {"this_calculation": ["The learned potential PET-MAD, first guess at the structure, which DFT may not use (9 atoms): 12 s on 4 vCPUs (AMD EPYC).", "RPBE single point, 2 runs (9 atoms): 7 s (256 k-points) and 13 s (54 k-points, spin-polarised) on 4 vCPUs.", "RPBE relaxation (9 atoms, 54 k-points, 5 steps): 13 s on 4 vCPUs (Intel Xeon).", "RPBE single point with band energies, 3 runs (9 atoms, 54 k-points): from 9 s (bands at 7 k-points) to 20 s (bands at 36 k-points) on 4 vCPUs, summing to 40 s.", "Together these used 5.7 vCPU-minutes."]}}